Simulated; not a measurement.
{"material": "amorphous SiO₂/largely crystalline HfO₂ with an oxide layer of Bi", "family": "dipole layers between amorphous silica and largely crystalline hafnia", "design": {"dopant": "Bi", "codopant": null, "share": 50}, "added_cations_1e14_per_cm2": {"Bi": 7.26}, "method": "Learned potentials made this structure. NEP89 quenched the two films, and PET-MAD relaxed them, and then, with every mass set to 25 u, melted the middle of the stack at 5000 K, held it at 3200 K for 4.5 ps, cooled it to 1400 K in 9 ps and then to 100 K, and relaxed it. r²SCAN at 500 eV (PAW, Γ point, dipole correction) then relaxed it for up to 12 steps, towards 0.12 eV/Å. Atoms tagged 0 stayed where the potentials put them, and those tagged 2 moved as one body. The undoped stacks' and crystalline oxides' values were calculated beforehand in the DFT code, with the same PAW files. A threshold shift is the vacuum step of a blank, which is the same stack with a layer of HfO₂, less this stack's.", "check_against_measurements": "This method missed its check: for six elements, differences between mean shifts were 0.32 V off, where 0.25 was allowed and predicting no change gives 0.44. That supports a large change's direction, and not its size. The other quantities are unchecked. No measured shift was compared for Bi.", "limits": "There is no silicon channel, gate metal or fixed charge, and the layer was put at the interface by hand. The potentials have no explicit long-range electrostatics. PET-MAD's energies favour large dipoles more than r²SCAN's do, so it probably exaggerates differences between layers. The slab's free faces can set its gap. The melt's height is fixed by an assumed volume for each oxide, which the added thickness mostly repeats.", "note": "This is one small glass. Its step scatters from glass to glass by 0.6 to 1.2 V, depending on the layer, so only the mean of many is a prediction. A state's shares are as the DFT code divides it among the atoms, and another division would give other shares.", "zero_of_the_shifts": "The blank only adds HfO₂ to HfO₂, which should shift nothing, yet its vacuum step lies 0.26 ± 0.05 V from that of the stack with no layer, for an unknown cause. So the zero of these shifts is unsure by about that much, and those from the blank were mostly more negative than the measured ones.", "threshold_shift_of_all_cells_V": {"mean": -0.673, "standard_error": 0.064, "cells": 128, "mean_from_the_stack_with_no_layer": -0.408}, "r2SCAN": {"vacuum_step_hafnia_less_silica_eV": -0.711, "slab_gap_eV": 3.282, "highest_filled_state_shares": {"O": 0.86, "Si": 0.0, "Hf": 0.04, "Bi": 0.1}, "lowest_empty_state_shares": {"O": 0.45, "Si": 0.03, "Hf": 0.03, "Bi": 0.49}, "threshold_shift_V": -0.906, "largest_force_left_eV_per_angstrom": 0.114, "dopants": {"Bi": {"effective_coordination_number": 3.77, "oxygen_bond_angstrom": 2.194, "share_of_its_oxygens_on_Si": 0.2, "share_of_its_oxygens_on_Hf": 0.76}}, "Si_O_Si_bridges": 45, "oxygens_on_one_Si": 6, "O_O_bonds": 0}, "structure_from_the_learned_potentials": {"cell_angstrom": [10.5, 10.5, 30.0], "elements": "O O O O Si O Si O O O O O Si O O Si Si Si O Si Si O O O Si O Si O O Si O O O Si O O O O O Si Si O O Si O O O O O Si Si O O O O O O Si Si O Si O O O Si Si O O Si O O Si O O Hf Hf O O O O O O O O O Hf Hf O Hf O Hf Hf Hf Hf O O Hf O Hf O O O O O O O O Hf Hf O Hf Hf Hf O O O Hf O O O O O O Hf O Hf O O O O O O Hf Hf O O O Hf O O O O Hf Hf O O O Bi O Bi Bi O O Bi Bi Bi O O O O O Bi O Bi", "tags": "10110000110111101011100100001110110111110001000101110100000011100101001011211212112221121211122221221211121222221122222121121111121221211112221211111111111111111111", "positions_angstrom": [[3.374, 7.878, 10.675], [8.443, 6.073, 8.0], [5.946, 3.832, 12.192], [5.016, 9.537, 11.863], [9.724, 2.888, 8.481], [2.887, 0.908, 8.186], [4.263, 3.494, 7.154], [10.034, 6.24, 5.99], [0.478, 8.904, 10.474], [0.463, 1.368, 12.19], [4.219, 4.968, 6.487], [10.296, 6.412, 10.176], [3.359, 1.856, 9.442], [4.88, 5.685, 10.584], [0.886, 6.767, 12.215], [7.697, 0.242, 6.011], [0.586, 2.443, 10.978], [8.454, 5.959, 6.367], [6.464, 1.227, 11.921], [0.886, 5.539, 11.025], [5.3, 5.33, 12.135], [3.634, 6.554, 8.348], [2.22, 6.694, 6.184], [7.457, 8.91, 20.21], [1.938, 1.7, 7.099], [7.77, 4.581, 5.777], [6.352, 8.117, 6.271], [4.83, 7.526, 6.126], [8.001, 5.587, 10.619], [5.674, 0.205, 10.958], [7.413, 2.494, 13.944], [3.028, 2.708, 6.398], [8.893, 8.764, 9.094], [9.076, 5.648, 9.418], [8.655, 2.882, 7.294], [9.814, 2.097, 9.954], [6.479, 6.425, 12.521], [4.074, 5.43, 13.147], [2.081, 2.24, 10.366], [6.089, 2.417, 12.988], [7.491, 9.409, 8.654], [9.236, 10.458, 5.568], [0.541, 7.594, 8.085], [1.321, 0.108, 12.829], [6.641, 9.567, 5.539], [3.904, 3.24, 8.746], [10.012, 4.357, 9.116], [6.692, 9.978, 9.933], [6.643, 8.289, 7.854], [3.596, 6.436, 9.96], [8.05, 6.28, 12.142], [2.504, 10.13, 11.826], [7.672, 0.173, 7.645], [0.287, 9.31, 12.961], [0.144, 10.117, 7.852], [0.609, 8.67, 5.684], [5.844, 3.1, 6.983], [0.024, 8.908, 8.933], [0.727, 7.261, 6.484], [7.322, 1.73, 5.459], [10.429, 8.166, 11.857], [0.527, 4.029, 11.528], [2.306, 5.505, 10.32], [1.306, 0.767, 5.927], [0.179, 10.134, 6.222], [3.544, 8.876, 11.965], [0.671, 2.4, 7.9], [8.784, 5.41, 13.274], [3.73, 6.478, 6.751], [7.495, 7.1, 5.725], [4.534, 1.068, 10.191], [7.357, 3.101, 6.365], [10.016, 1.981, 20.834], [10.334, 5.058, 16.198], [7.379, 7.084, 24.113], [1.186, 3.887, 20.391], [9.91, 0.284, 18.858], [8.526, 1.834, 24.541], [5.068, 1.709, 20.917], [8.853, 3.586, 22.728], [4.087, 3.418, 19.012], [3.701, 7.426, 17.96], [3.276, 5.33, 24.538], [0.879, 3.581, 22.535], [0.84, 8.834, 24.494], [8.558, 9.368, 18.437], [5.96, 10.327, 20.402], [8.528, 8.832, 24.541], [5.537, 3.603, 20.396], [6.127, 3.586, 22.528], [0.874, 3.309, 16.49], [3.432, 1.508, 15.199], [3.899, 7.053, 19.937], [7.379, 3.584, 24.114], [3.282, 8.838, 24.537], [6.086, 8.836, 24.482], [4.718, 8.836, 23.008], [7.261, 3.759, 19.601], [9.97, 8.835, 23.019], [3.281, 1.835, 24.537], [2.578, 3.585, 15.413], [3.598, 3.584, 22.72], [4.733, 2.065, 13.799], [2.37, 8.118, 20.492], [10.276, 8.902, 20.873], [3.602, 7.085, 22.728], [7.277, 0.725, 19.065], [4.718, 1.836, 23.007], [7.382, 0.083, 24.114], [0.837, 1.836, 24.496], [9.97, 1.835, 23.02], [2.132, 3.583, 24.118], [0.719, 0.222, 20.38], [2.08, 1.988, 20.372], [8.851, 7.087, 22.723], [6.081, 5.335, 24.485], [2.132, 7.084, 24.118], [6.128, 7.083, 22.526], [0.88, 7.087, 22.534], [5.973, 6.668, 18.758], [3.601, 0.087, 22.721], [4.89, 5.434, 20.909], [4.739, 0.209, 18.754], [2.136, 0.084, 24.119], [9.006, 7.319, 18.768], [5.906, 0.493, 17.089], [6.07, 4.927, 16.142], [6.816, 9.189, 17.361], [1.904, 0.593, 14.239], [0.834, 5.339, 24.486], [8.122, 6.645, 16.101], [8.524, 5.337, 24.537], [4.715, 5.334, 23.01], [3.177, 1.508, 18.738], [6.086, 1.837, 24.481], [0.665, 3.547, 18.49], [10.222, 5.316, 20.858], [0.706, 7.135, 20.288], [4.865, 8.707, 20.846], [8.854, 0.084, 22.728], [0.88, 0.083, 22.538], [6.129, 0.084, 22.528], [10.052, 7.091, 16.807], [9.966, 5.338, 23.013], [9.965, 2.404, 15.495], [2.105, 10.296, 19.053], [3.267, 8.152, 13.38], [8.795, 2.311, 18.961], [2.157, 1.649, 17.018], [6.075, 7.202, 16.658], [4.235, 4.322, 16.918], [4.488, 10.403, 15.834], [8.872, 7.725, 12.021], [8.701, 0.956, 14.747], [8.237, 4.621, 15.211], [7.48, 6.746, 20.258], [2.257, 5.55, 20.123], [0.935, 7.499, 18.297], [1.281, 7.466, 15.696], [7.64, 1.252, 16.464], [4.74, 2.265, 16.78], [2.279, 8.806, 17.224], [9.54, 8.999, 16.718], [2.33, 6.391, 14.018]]}, "structure_after_r2SCAN": {"cell_angstrom": [10.5, 10.5, 30.0], "elements": "O O O O Si O Si O O O O O Si O O Si Si Si O Si Si O O O Si O Si O O Si O O O Si O O O O O Si Si O O Si O O O O O Si Si O O O O O O Si Si O Si O O O Si Si O O Si O O Si O O Hf Hf O O O O O O O O O Hf Hf O Hf O Hf Hf Hf Hf O O Hf O Hf O O O O O O O O Hf Hf O Hf Hf Hf O O O Hf O O O O O O Hf O Hf O O O O O O Hf Hf O O O Hf O O O O Hf Hf O O O Bi O Bi Bi O O Bi Bi Bi O O O O O Bi O Bi", "tags": "10110000110111101011100100001110110111110001000101110100000011100101001011211212112221121211122221221211121222221122222121121111121221211112221211111111111111111111", "positions_angstrom": [[3.503, 8.029, 10.567], [8.443, 6.073, 8.0], [6.188, 4.015, 12.081], [5.101, 9.685, 11.904], [9.724, 2.888, 8.481], [2.887, 0.908, 8.186], [4.263, 3.494, 7.154], [10.034, 6.24, 5.99], [0.53, 8.96, 10.452], [0.529, 1.446, 12.204], [4.219, 4.968, 6.487], [10.371, 6.426, 10.126], [3.367, 1.858, 9.438], [4.97, 5.824, 10.596], [0.919, 6.864, 12.194], [7.697, 0.242, 6.011], [0.614, 2.505, 10.97], [8.454, 5.959, 6.367], [6.628, 1.376, 11.729], [0.939, 5.617, 11.036], [5.464, 5.478, 12.128], [3.634, 6.554, 8.348], [2.22, 6.694, 6.184], [7.683, 9.108, 19.918], [1.938, 1.7, 7.099], [7.77, 4.581, 5.777], [6.352, 8.117, 6.271], [4.83, 7.526, 6.126], [8.05, 5.725, 10.596], [5.748, 0.297, 10.929], [7.659, 2.606, 13.756], [3.028, 2.708, 6.398], [8.895, 8.76, 9.092], [9.123, 5.678, 9.404], [8.655, 2.882, 7.294], [9.837, 2.117, 9.966], [6.604, 6.612, 12.505], [4.312, 5.528, 13.219], [2.099, 2.27, 10.352], [6.33, 2.572, 12.812], [7.491, 9.409, 8.654], [9.236, 10.458, 5.568], [0.541, 7.594, 8.085], [1.457, 0.206, 12.787], [6.641, 9.567, 5.539], [3.904, 3.24, 8.746], [10.012, 4.357, 9.116], [6.699, 9.979, 9.919], [6.643, 8.289, 7.854], [3.672, 6.53, 9.964], [8.155, 6.425, 12.099], [2.578, 10.215, 11.729], [7.672, 0.173, 7.645], [0.416, 9.421, 12.961], [0.144, 10.117, 7.852], [0.609, 8.67, 5.684], [5.844, 3.1, 6.983], [0.024, 8.908, 8.933], [0.727, 7.261, 6.484], [7.322, 1.73, 5.459], [10.525, 8.281, 11.87], [0.585, 4.092, 11.504], [2.404, 5.612, 10.422], [1.306, 0.767, 5.927], [0.179, 10.134, 6.222], [3.642, 8.98, 11.895], [0.671, 2.4, 7.9], [8.925, 5.523, 13.175], [3.73, 6.478, 6.751], [7.495, 7.1, 5.725], [4.569, 1.107, 10.166], [7.357, 3.101, 6.365], [10.223, 2.221, 20.545], [10.641, 5.271, 15.928], [7.594, 7.333, 23.832], [1.408, 4.15, 20.13], [10.182, 0.535, 18.552], [8.742, 2.084, 24.26], [5.264, 1.953, 20.617], [9.068, 3.835, 22.447], [4.372, 3.668, 18.717], [3.961, 7.742, 17.684], [3.492, 5.58, 24.258], [1.094, 3.831, 22.254], [1.055, 9.083, 24.213], [8.829, 9.599, 18.184], [6.212, 10.546, 20.153], [8.743, 9.082, 24.26], [5.795, 3.854, 20.134], [6.343, 3.836, 22.248], [1.148, 3.51, 16.261], [3.695, 1.694, 15.005], [4.125, 7.3, 19.656], [7.594, 3.833, 23.834], [3.498, 9.087, 24.257], [6.302, 9.085, 24.202], [4.934, 9.086, 22.727], [7.527, 3.986, 19.364], [10.186, 9.084, 22.738], [3.497, 2.084, 24.256], [2.826, 3.76, 15.153], [3.813, 3.833, 22.439], [4.951, 2.217, 13.572], [2.61, 8.35, 20.239], [10.496, 9.158, 20.577], [3.818, 7.334, 22.447], [7.553, 0.944, 18.845], [4.933, 2.085, 22.727], [7.597, 0.332, 23.834], [1.053, 2.085, 24.215], [10.185, 2.084, 22.739], [2.347, 3.832, 23.837], [0.953, 0.476, 20.107], [2.302, 2.247, 20.138], [9.066, 7.337, 22.442], [6.297, 5.584, 24.204], [2.347, 7.333, 23.838], [6.344, 7.332, 22.246], [1.096, 7.336, 22.253], [6.222, 6.875, 18.465], [3.817, 0.336, 22.44], [5.129, 5.681, 20.623], [5.021, 0.421, 18.498], [2.352, 0.333, 23.839], [9.28, 7.54, 18.524], [6.17, 0.72, 16.852], [6.335, 5.166, 15.908], [7.103, 9.416, 17.078], [2.128, 0.714, 14.147], [1.049, 5.588, 24.206], [8.386, 6.82, 15.901], [8.74, 5.586, 24.257], [4.931, 5.583, 22.729], [3.472, 1.737, 18.589], [6.301, 2.086, 24.201], [0.906, 3.792, 18.238], [10.444, 5.566, 20.572], [0.94, 7.39, 20.028], [5.096, 8.95, 20.563], [9.07, 0.333, 22.448], [1.096, 0.332, 22.258], [6.345, 0.333, 22.247], [10.306, 7.303, 16.582], [10.181, 5.587, 22.733], [10.272, 2.55, 15.299], [2.382, 10.534, 18.834], [3.34, 8.2, 13.258], [9.04, 2.54, 18.66], [2.496, 1.911, 16.853], [6.334, 7.44, 16.389], [4.499, 4.535, 16.65], [4.752, 10.593, 15.62], [8.966, 7.869, 11.99], [8.987, 1.11, 14.568], [8.472, 4.763, 15.113], [7.711, 6.952, 19.98], [2.497, 5.79, 19.84], [1.206, 7.763, 18.04], [1.547, 7.651, 15.487], [7.955, 1.456, 16.298], [5.091, 2.507, 16.474], [2.522, 9.092, 16.966], [9.799, 9.21, 16.453], [2.446, 6.423, 13.939]]}, "run_times": ["melt and quench of 2 cells with the learned potential PET-MAD, 64 runs (164 atoms): 2,056 to 6,137 s each on 4 vCPUs (AMD EPYC, Intel Xeon).", "r²SCAN relaxation, 128 runs (164 atoms): 102 to 1,683 s each on 16 vCPUs (AMD EPYC, Intel Xeon).", "HSE06 single point, 4 runs (164 atoms): 392 to 1,036 s each on 16 vCPUs (AMD EPYC, Intel Xeon)."]}